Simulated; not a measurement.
{"formula": "Cs4KZn3F12", "space_group": "Im-3m", "property": "Bader charges", "method": {"name": "r²SCAN, with Bader's analysis of the density", "program": "our DFT code", "known_error": "In our tests on over 100 crystals, our DFT code's and VASP's mean charges of an element differed by 0.01 e in the median, and by about 0.3 e at most, in perchlorates, where our DFT code's match a calculation with all the electrons."}, "notes": ["A Bader charge is not an oxidation state: in a salt it's usually smaller, and in an alloy it also counts how the atoms share the space.", "Our own script averages the atoms' charges, and gives any maximum of the density on a bond between two like atoms of a non-metal or metalloid to those atoms.", "Electrons between the atoms, as in an electride, count as an atom's unless the density has a maximum there.", "The remaining notes are on the crystal's structure and ground state.", "Without a U, r²SCAN can turn an insulating oxide or halide with moments into a metal.", "r²SCAN can give a metal moments that are too large, or that the real one lacks, and can choose the wrong order."], "caution": "The crystal's structure or ground state is in some doubt; see the notes after the results.", "values": {"mean_charges_e": {"Cs": 0.92, "K": 0.89, "Zn": 1.58, "F": -0.77}, "mean_basin_volumes_Å3": {"Cs": 30.3, "K": 16.8, "Zn": 8.7, "F": 14.0}}, "structure": {"cell": {"a": 8.727}, "sites": [["Cs", "8c", 0.25, 0.25, 0.25], ["K", "2a", 0, 0, 0], ["Zn", "6b", 0, 0.5, 0.5], ["F", "12d", 0.25, 0, 0.5], ["F", "12e", 0.2875, 0, 0]], "relaxed_in": "r²SCAN", "starting_structure": "a calculated one from the Alexandria database"}, "ground_state": {"method": "r²SCAN", "program": "our DFT code", "energy_above_hull_meV_per_atom": 12, "magnetic_order": "ferromagnetic", "kind_of_order_is_decided_in_this_method": false}, "notes_on_the_results": {"notes": ["The remaining notes are on the crystal's structure and ground state.", "The ground state's Fermi level lies about 0.1 eV below a gap of about 5.9 eV, with 1 hole between them for every 20 atoms. A functional without exact exchange, or a high symmetry, can spread out a carrier that the real crystal traps."]}, "run_times": {"this_property": ["Our DFT code, r²SCAN single point with Bader charges (20 atoms, 7×7×7 k-mesh, spin-polarised): 35 s on 16 vCPUs (Intel Xeon)."]}}